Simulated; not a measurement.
{"formula": "LaCuMgFeO6", "space_group": "Pc", "property": "spontaneous polarisation and its reversal", "method": {"name": "r²SCAN+U (U = 2.5 eV on Fe), with a search for a non-polar structure from which the Berry phase could be followed, at 0 K", "program": "The DFT code, with our own scripts for that search", "known_error": "The error of these figures isn't known, since our tests against measurement counted no such run."}, "notes": ["Of six far references that were found, DFT was given only the one that a learned potential, PET-OMat, chose after relaxing each itself. No value here is the potential's.", "References were sought only in the cell of the crystal's magnetic order. An antipolar order that needs a larger cell wasn't tried, and could lie far lower, even below the crystal.", "The search can miss a real ferroelectric, as in our tests it did NaNO₂, which reverses by turning its groups.", "The remaining notes are on the crystal's structure and ground state.", "r²SCAN binds monovalent Cu in oxides too weakly against divalent Cu and the metal, by about 0.1 eV for each Cu atom in our test against measurement. So it makes Cu₂O unstable against CuO and Cu, though the real one is stable.", "In our tests on oxides, the gap in r²SCAN with a U missed measured ones by 0.5 eV on average, and was about as often too wide as too narrow.", "r²SCAN+U can choose the wrong magnetic order, or give one to a crystal that really has none."], "caution": "Some of these results are doubtful; see the notes after them.", "structure": {"cell": {"a": 5.151, "b": 5.313, "c": 9.404, "beta": 120.82}, "sites": [["La", "2a", 0, 0.2111, 0], ["Cu", "2a", 0.2471, 0.2445, 0.7509], ["Mg", "2a", 0.4349, 0.3065, 0.4888], ["Fe", "2a", 0.7262, 0.2595, 0.2488], ["O", "2a", 0.0447, 0.4784, 0.8111], ["O", "2a", 0.0997, 0.0441, 0.3033], ["O", "2a", 0.3968, 0.501, 0.1841], ["O", "2a", 0.4622, 0.0475, 0.6792], ["O", "2a", 0.5848, 0.2942, 0.028], ["O", "2a", 0.802, 0.2384, 0.4601]], "relaxed_in": "r²SCAN+U (U = 2.5 eV on Fe)", "starting_structure": "a calculated one from the Alexandria database"}, "values": {"spontaneous_polarisation_μC_per_cm2": null, "switching_barrier_upper_bound_meV_per_atom": null, "polar_well_depth_upper_bound_meV_per_atom": null, "ideal_switching_field_upper_bound_MV_per_cm": null}, "ground_state": {"method": "r²SCAN+U", "program": "dft", "energy_above_hull_meV_per_atom": 128, "magnetic_order": "antiferromagnetic"}, "notes_on_the_results": {"notes": ["This run failed a check, so its figures are only in these notes, as calculated, and aren't given as values. The non-polar structure that was found is so distant that, without a firm path to it, it says little of the polar well.", "No polarisation or barrier is given. The reference is a non-polar structure halfway to the reversed crystal, but a point on the way to it came out with no gap, or one under 0.15 eV, which in a magnet may be a failing of the calculation. Each atom is taken straight to a nearby place of its kind in the reversed copy, so routes on which a group turns far, and most on which layers slide, aren't tried.", "Relaxed with its symmetry held, the reference has space group P-1, and came out 16.2 meV per atom below the crystal.", "With its own axes and origin, it has a = 5.025 Å, b = 5.121 Å, c = 8.873 Å, alpha = 90.74°, beta = 90.54° and gamma = 91.56°, with La at 2i (0.0151, 0.5238, 0.2401), Cu at 1a (0, 0, 0), Cu at 1h (0.5, 0.5, 0.5), Mg at 2i (0.4698, 0.0314, 0.2771), Fe at 1b (0, 0, 0.5), Fe at 1e (0.5, 0.5, 0), O at 2i (0.1374, 0.0174, 0.6915), O at 2i (0.1731, 0.3145, 0.0004), O at 2i (0.2397, 0.2693, 0.4304), O at 2i (0.2857, 0.8363, 0.0952), O at 2i (0.2979, 0.7648, 0.4265) and O at 2i (0.4534, 0.5964, 0.8044).", "This reference did relax, but we give no depth for the polar well where a calculation on its route failed or is in doubt.", "The search found only far references, which take a large shear, or a shift of over 1.2 Å for some atom or 0.56 Å as a root mean square. A real crystal may well not switch by so long a route.", "With a U this crystal's electrons have several states, which weren't searched again in the reference. That could therefore lie lower, so its energy, the well's depth and the field aren't given as values. Where a reference slides back into the crystal, it is relaxed again from a symmetric filling of the orbitals, which can leave it tens of meV per atom too high.", "The reference lies below the crystal, so the crystal is at best metastable."]}, "run_times": {"this_property": ["The learned potential PET-OMat, screening of polarisation-switching paths (40 atoms, 6 paths): 2.4 min on 4 vCPUs (AMD EPYC).", "r²SCAN+U relaxation, 2 runs (40 atoms, 48 k-points, spin-polarised): 31 s (2 steps) and 5.5 min (22 steps) on 16 vCPUs (AMD EPYC).", "r²SCAN+U single point (40 atoms, 96 k-points, spin-polarised): 2.5 min on 16 vCPUs (Intel Xeon).", "r²SCAN+U single point with band energies, 3 runs (40 atoms, 96 k-points, spin-polarised): from 51 s (bands at 30 k-points) to 3.4 min (bands at 60 k-points) on 16 vCPUs, summing to 6.0 min.", "r²SCAN+U single point with Berry-phase polarisation, 11 runs (40 atoms, 45 k-points, spin-polarised): 25 s to 2.1 min each on 16 vCPUs, summing to 14 min.", "Together these used 7.9 vCPU-hours."]}}